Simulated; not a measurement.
{"material": "amorphous SiO₂/largely crystalline HfO₂ with an oxide layer of 75% Ta and 25% Li", "family": "dipole layers between amorphous silica and largely crystalline hafnia", "design": {"dopant": "Li", "codopant": "Ta", "share": 75}, "added_cations_1e14_per_cm2": {"Li": 1.81, "Ta": 5.44}, "method": "Learned potentials made this structure. NEP89 quenched the two films, and PET-MAD relaxed them, and then, with every mass set to 25 u, melted the middle of the stack at 5000 K, held it at 3200 K for 4.5 ps, cooled it to 1400 K in 9 ps and then to 100 K, and relaxed it. r²SCAN at 500 eV (PAW, Γ point, dipole correction) then relaxed it for up to 12 steps, towards 0.12 eV/Å. Atoms tagged 0 stayed where the potentials put them, and those tagged 2 moved as one body. The undoped stacks' and crystalline oxides' values were calculated beforehand in the DFT code, with the same PAW files. A threshold shift is the vacuum step of a blank, which is the same stack with a layer of HfO₂, less this stack's.", "check_against_measurements": "This method missed its check: for six elements, differences between mean shifts were 0.32 V off, where 0.25 was allowed and predicting no change gives 0.44. That supports a large change's direction, and not its size. The other quantities are unchecked. No measured shift was compared for Li.", "limits": "There is no silicon channel, gate metal or fixed charge, and the layer was put at the interface by hand. The potentials have no explicit long-range electrostatics. PET-MAD's energies favour large dipoles more than r²SCAN's do, so it probably exaggerates differences between layers. The slab's free faces can set its gap. The melt's height is fixed by an assumed volume for each oxide, which the added thickness mostly repeats.", "note": "This is one small glass. Its step scatters from glass to glass by 0.6 to 1.2 V, depending on the layer, so only the mean of many is a prediction. A state's shares are as the DFT code divides it among the atoms, and another division would give other shares.", "zero_of_the_shifts": "The blank only adds HfO₂ to HfO₂, which should shift nothing, yet its vacuum step lies 0.26 ± 0.05 V from that of the stack with no layer, for an unknown cause. So the zero of these shifts is unsure by about that much, and those from the blank were mostly more negative than the measured ones.", "threshold_shift_of_all_cells_V": {"mean": -0.517, "standard_error": 0.08, "cells": 126, "mean_from_the_stack_with_no_layer": -0.257}, "r2SCAN": {"vacuum_step_hafnia_less_silica_eV": -1.876, "slab_gap_eV": 3.675, "highest_filled_state_shares": {"Si": 0.03, "O": 0.96, "Hf": 0.0, "Li": 0.0, "Ta": 0.01}, "lowest_empty_state_shares": {"Si": 0.0, "O": 0.37, "Hf": 0.09, "Li": 0.0, "Ta": 0.53}, "threshold_shift_V": 0.349, "largest_force_left_eV_per_angstrom": 0.118, "dopants": {"Li": {"effective_coordination_number": 3.16, "oxygen_bond_angstrom": 1.953, "share_of_its_oxygens_on_Si": 0.38, "share_of_its_oxygens_on_Hf": 0.62}, "Ta": {"effective_coordination_number": 4.57, "oxygen_bond_angstrom": 1.91, "share_of_its_oxygens_on_Si": 0.32, "share_of_its_oxygens_on_Hf": 0.56}}, "Si_O_Si_bridges": 43, "oxygens_on_one_Si": 10, "O_O_bonds": 0}, "structure_from_the_learned_potentials": {"cell_angstrom": [10.5, 10.5, 29.0], "elements": "Si Si O O Si O Si O Si Si O O O O O O Si O O Si O O Si O O O O O Si O O O O Si O O Si Si O O Si O Si Si O O Si Si O O O O O O Si O O O O O O O Si O O Si O Si Si O O Si O O O Hf Hf O Hf Hf O Hf Hf O O O O O O Hf O O O O O O O O O Hf Hf O O O Hf Hf O O O Hf O O O O Hf O Hf O O Hf Hf O Hf Hf Hf Hf O O O O O Hf O Hf O O O O O Hf O O O Hf O Li O O O O O Ta Ta O O O O Ta O O Li O O O Ta Ta Ta O", "tags": "101011110001111000100001101100000001100111100011101010011100011000010001112212221112122122111221222121121112122221211122121121211122221121211122111111111111111111111111", "positions_angstrom": [[0.98, 3.408, 11.813], [3.743, 7.962, 6.122], [9.23, 5.906, 12.726], [6.683, 7.696, 8.017], [10.334, 6.193, 11.601], [1.288, 7.951, 9.379], [4.83, 7.165, 11.664], [2.716, 5.62, 9.2], [7.82, 4.75, 7.175], [2.595, 2.684, 7.452], [5.491, 1.182, 6.288], [3.336, 7.819, 11.721], [0.773, 7.356, 12.158], [5.686, 8.254, 12.522], [6.109, 9.89, 10.386], [7.615, 5.301, 8.694], [2.109, 6.927, 8.432], [10.08, 1.79, 8.288], [8.049, 9.118, 12.172], [6.416, 6.373, 8.902], [4.412, 10.348, 8.25], [3.906, 3.559, 7.771], [4.159, 0.345, 6.714], [0.852, 4.953, 11.36], [5.73, 6.932, 10.303], [9.396, 4.462, 7.012], [5.989, 9.232, 15.521], [4.138, 1.103, 10.483], [6.806, 7.455, 6.405], [1.114, 6.364, 7.3], [6.284, 1.548, 8.785], [2.072, 2.208, 8.888], [2.573, 7.153, 5.27], [4.028, 4.717, 8.892], [5.128, 5.672, 8.239], [0.041, 2.695, 10.679], [10.164, 8.156, 9.513], [6.64, 1.864, 7.219], [7.368, 5.939, 6.15], [2.39, 2.581, 11.752], [2.724, 1.042, 11.26], [0.652, 3.446, 13.417], [9.369, 10.011, 11.82], [9.496, 8.738, 6.477], [3.752, 9.564, 5.822], [1.523, 3.654, 6.778], [6.484, 9.56, 11.965], [0.66, 1.736, 9.526], [4.724, 4.1, 10.248], [0.493, 5.216, 5.082], [7.039, 4.99, 11.584], [6.892, 3.44, 6.942], [2.8, 10.446, 12.456], [9.544, 8.254, 8.038], [1.056, 6.641, 5.708], [9.641, 6.802, 10.256], [9.746, 9.515, 10.291], [1.39, 0.53, 10.393], [3.296, 7.754, 7.686], [2.926, 1.389, 6.561], [8.011, 1.134, 6.822], [0.198, 9.778, 12.717], [5.527, 4.34, 11.649], [10.473, 7.84, 5.525], [5.292, 7.533, 5.79], [9.605, 1.288, 6.794], [10.063, 10.273, 6.412], [5.26, 0.467, 9.505], [0.107, 3.94, 6.074], [7.954, 8.522, 5.935], [10.096, 2.412, 5.686], [7.822, 5.167, 13.034], [0.35, 2.329, 20.267], [10.413, 7.23, 17.969], [1.968, 4.061, 22.101], [8.688, 0.56, 23.483], [3.629, 5.133, 16.876], [4.687, 7.566, 21.907], [3.441, 0.562, 23.492], [6.102, 2.311, 22.382], [8.41, 6.868, 16.269], [2.011, 7.458, 19.051], [9.65, 7.662, 19.864], [9.939, 4.064, 21.897], [5.838, 1.858, 16.245], [9.938, 0.563, 21.9], [4.737, 2.315, 23.859], [3.553, 8.776, 19.523], [4.687, 0.566, 21.905], [0.855, 5.812, 22.382], [4.88, 6.118, 15.773], [7.952, 1.231, 14.686], [2.815, 1.176, 18.885], [9.936, 7.563, 21.898], [1.968, 7.564, 22.102], [2.198, 6.544, 17.07], [9.986, 2.314, 23.857], [7.546, 9.313, 23.906], [7.545, 5.808, 23.912], [6.744, 2.399, 18.07], [6.102, 9.312, 22.384], [5.72, 3.067, 12.618], [5.508, 2.304, 19.909], [2.295, 2.312, 23.918], [4.335, 0.173, 19.818], [9.297, 0.669, 19.459], [2.731, 3.742, 19.758], [2.296, 9.313, 23.917], [0.807, 8.874, 20.111], [3.44, 7.562, 23.494], [7.217, 0.562, 22.091], [4.687, 4.069, 21.907], [1.967, 0.562, 22.104], [0.881, 6.169, 20.236], [0.855, 2.312, 22.386], [2.886, 4.5, 14.963], [0.833, 7.711, 16.142], [5.965, 5.763, 20.306], [9.987, 9.308, 23.857], [8.691, 7.558, 23.484], [9.208, 5.448, 17.346], [7.544, 2.31, 23.906], [4.651, 4.278, 19.795], [5.3, 7.558, 19.53], [0.854, 9.311, 22.386], [6.509, 7.26, 15.799], [7.218, 4.062, 22.092], [8.734, 5.818, 19.426], [6.929, 5.958, 14.132], [0.116, 5.135, 15.821], [7.214, 7.56, 22.099], [3.44, 4.062, 23.493], [9.986, 5.809, 23.854], [8.69, 4.059, 23.482], [2.19, 3.503, 17.102], [10.495, 3.948, 18.374], [4.737, 5.813, 23.869], [8.097, 0.923, 17.852], [2.294, 5.813, 23.913], [9.309, 3.936, 19.953], [0.948, 1.841, 15.604], [5.889, 9.365, 20.316], [4.739, 9.314, 23.863], [6.1, 5.81, 22.39], [3.74, 6.136, 19.02], [4.985, 5.202, 14.148], [5.031, 3.968, 17.868], [0.376, 0.934, 18.093], [1.811, 8.971, 17.402], [8.165, 2.338, 19.923], [1.957, 8.211, 14.495], [7.459, 1.881, 13.122], [5.055, 0.195, 16.238], [4.686, 5.646, 12.328], [5.27, 0.082, 18.054], [7.889, 3.964, 17.702], [10.479, 9.659, 15.826], [1.301, 0.212, 16.585], [3.202, 0.28, 15.95], [8.773, 1.047, 11.965], [8.653, 0.341, 16.087], [8.19, 3.647, 13.481], [6.106, 7.486, 17.788], [6.17, 0.409, 12.785], [1.631, 2.688, 18.771], [1.229, 3.713, 15.2], [1.891, 8.742, 12.718], [8.66, 9.343, 19.702]]}, "structure_after_r2SCAN": {"cell_angstrom": [10.5, 10.5, 29.0], "elements": "Si Si O O Si O Si O Si Si O O O O O O Si O O Si O O Si O O O O O Si O O O O Si O O Si Si O O Si O Si Si O O Si Si O O O O O O Si O O O O O O O Si O O Si O Si Si O O Si O O O Hf Hf O Hf Hf O Hf Hf O O O O O O Hf O O O O O O O O O Hf Hf O O O Hf Hf O O O Hf O O O O Hf O Hf O O Hf Hf O Hf Hf Hf Hf O O O O O Hf O Hf O O O O O Hf O O O Hf O Li O O O O O Ta Ta O O O O Ta O O Li O O O Ta Ta Ta O", "tags": "101011110001111000100001101100000001100111100011101010011100011000010001112212221112122122111221222121121112122221211122121121211122221121211122111111111111111111111111", "positions_angstrom": [[0.997, 3.335, 11.775], [3.743, 7.962, 6.122], [9.264, 5.746, 12.59], [6.683, 7.696, 8.017], [10.385, 6.091, 11.508], [1.302, 7.962, 9.381], [4.831, 7.116, 11.643], [2.72, 5.623, 9.2], [7.82, 4.75, 7.175], [2.595, 2.684, 7.452], [5.491, 1.182, 6.288], [3.326, 7.742, 11.608], [0.746, 7.287, 12.117], [5.622, 8.23, 12.53], [6.114, 9.909, 10.432], [7.615, 5.301, 8.694], [2.109, 6.927, 8.432], [10.08, 1.79, 8.288], [8.016, 9.057, 12.215], [6.416, 6.373, 8.902], [4.412, 10.348, 8.25], [3.906, 3.559, 7.771], [4.159, 0.345, 6.714], [0.948, 4.882, 11.319], [5.785, 6.92, 10.32], [9.396, 4.462, 7.012], [6.135, 9.014, 15.385], [4.146, 1.09, 10.469], [6.806, 7.455, 6.405], [1.114, 6.364, 7.3], [6.284, 1.548, 8.785], [2.072, 2.208, 8.888], [2.573, 7.153, 5.27], [4.028, 4.717, 8.892], [5.128, 5.672, 8.239], [0.03, 2.638, 10.668], [10.171, 8.101, 9.494], [6.64, 1.864, 7.219], [7.368, 5.939, 6.15], [2.399, 2.509, 11.727], [2.723, 0.984, 11.214], [0.613, 3.314, 13.354], [9.343, 9.927, 11.819], [9.496, 8.738, 6.477], [3.752, 9.564, 5.822], [1.523, 3.654, 6.778], [6.455, 9.526, 12.008], [0.665, 1.708, 9.504], [4.696, 4.048, 10.228], [0.493, 5.216, 5.082], [7.058, 4.825, 11.454], [6.892, 3.44, 6.942], [2.804, 10.372, 12.393], [9.544, 8.254, 8.038], [1.056, 6.641, 5.708], [9.702, 6.69, 10.16], [9.704, 9.416, 10.306], [1.391, 0.478, 10.338], [3.296, 7.754, 7.686], [2.926, 1.389, 6.561], [8.011, 1.134, 6.822], [0.194, 9.718, 12.688], [5.518, 4.271, 11.612], [10.473, 7.84, 5.525], [5.292, 7.533, 5.79], [9.605, 1.288, 6.794], [10.063, 10.273, 6.412], [5.273, 0.457, 9.502], [0.107, 3.94, 6.074], [7.954, 8.522, 5.935], [10.096, 2.412, 5.686], [7.85, 5.031, 12.887], [0.427, 2.022, 20.069], [10.479, 6.941, 17.765], [2.042, 3.755, 21.892], [8.761, 0.254, 23.273], [3.729, 4.862, 16.732], [4.76, 7.26, 21.698], [3.514, 0.256, 23.283], [6.175, 2.005, 22.173], [8.4, 6.514, 16.15], [2.12, 7.195, 18.841], [9.75, 7.36, 19.663], [10.012, 3.758, 21.687], [6.0, 1.656, 15.968], [10.011, 0.257, 21.691], [4.81, 2.009, 23.649], [3.656, 8.503, 19.291], [4.76, 0.26, 21.695], [0.928, 5.506, 22.173], [4.981, 5.802, 15.613], [8.206, 1.089, 14.588], [2.908, 0.873, 18.686], [10.009, 7.257, 21.688], [2.041, 7.258, 21.893], [2.331, 6.315, 16.867], [10.059, 2.009, 23.647], [7.619, 9.007, 23.697], [7.618, 5.502, 23.702], [6.826, 2.033, 17.899], [6.175, 9.006, 22.175], [5.677, 3.074, 12.68], [5.602, 2.004, 19.752], [2.368, 2.006, 23.708], [4.458, -0.099, 19.589], [9.408, 0.322, 19.254], [2.82, 3.409, 19.593], [2.369, 9.007, 23.708], [0.885, 8.609, 19.918], [3.513, 7.256, 23.285], [7.29, 0.256, 21.882], [4.76, 3.763, 21.698], [2.04, 0.256, 21.895], [1.006, 5.912, 20.021], [0.928, 2.006, 22.177], [2.966, 4.222, 14.804], [0.909, 7.406, 15.958], [6.046, 5.453, 20.104], [10.06, 9.002, 23.648], [8.764, 7.252, 23.274], [9.281, 5.161, 17.217], [7.617, 2.003, 23.696], [4.733, 3.968, 19.599], [5.371, 7.26, 19.357], [0.927, 9.005, 22.176], [6.553, 7.02, 15.625], [7.291, 3.756, 21.883], [8.86, 5.514, 19.29], [6.967, 5.874, 13.931], [0.241, 4.97, 15.714], [7.287, 7.254, 21.889], [3.513, 3.756, 23.284], [10.059, 5.503, 23.644], [8.763, 3.753, 23.272], [2.286, 3.264, 16.962], [10.57, 3.619, 18.182], [4.81, 5.507, 23.659], [8.229, 0.612, 17.642], [2.367, 5.507, 23.704], [9.334, 3.564, 19.729], [1.06, 1.588, 15.446], [5.976, 9.072, 20.101], [4.812, 9.008, 23.654], [6.173, 5.504, 22.18], [3.817, 5.822, 18.828], [5.019, 4.811, 14.028], [5.121, 3.647, 17.686], [0.484, 0.638, 17.886], [1.872, 8.691, 17.223], [8.238, 1.929, 19.781], [2.059, 8.094, 14.378], [7.509, 1.779, 13.132], [5.18, 0.008, 15.981], [4.715, 5.598, 12.286], [5.426, -0.009, 17.829], [7.994, 3.636, 17.703], [10.53, 9.356, 15.672], [1.395, -0.086, 16.376], [3.317, 0.022, 15.777], [8.719, 0.965, 11.874], [8.812, -0.009, 15.899], [8.213, 3.546, 13.438], [6.143, 7.232, 17.618], [6.145, 0.34, 12.906], [1.714, 2.38, 18.586], [1.307, 3.485, 15.102], [1.903, 8.664, 12.626], [8.726, 9.017, 19.498]]}, "run_times": ["melt and quench of 2 cells with the learned potential PET-MAD, 64 runs (168 atoms): 2,199 to 11,601 s each on 4 vCPUs (AMD EPYC, Intel Xeon).", "r²SCAN relaxation, 127 runs (168 atoms): 124 to 690 s each on 16 vCPUs (AMD EPYC, Intel Xeon).", "HSE06 single point, 4 runs (168 atoms): 436 to 1,161 s each on 16 vCPUs (AMD EPYC, Intel Xeon)."]}